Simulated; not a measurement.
{"formula": "Nb3Se5Cl7", "space_group": "P2_1/m", "property": "an insulator's optical gap, which is its quasiparticle gap less the exciton's binding", "method": {"name": "G₀W₀ with the Bethe–Salpeter equation, starting from the crystal as relaxed in r²SCAN+rVV10", "program": "dft", "as_run": ["Optical gap by G₀W₀ and the Bethe–Salpeter equation, in the DFT code, from r²SCAN's states on its structure from r²SCAN+rVV10. Spin–orbit coupling, phonons and the ions' screening are left out."], "by_quantity": ["optical gap: G₀W₀ and the Bethe–Salpeter equation, for the lowest exciton, which may be dark or indirect"], "in_general": "The lowest singlet exciton's binding energy is taken off G₀W₀'s gap from r²SCAN, which copper can make 1 eV too low. Spin–orbit coupling, phonons and the ions' screening are left out. The result missed 45 measured optical gaps above 3 eV by 0.4 eV on average, against HSE06's 0.8. It was 0.3 eV too high in d⁰ and f⁰ oxides under 5 eV, probably partly because our basis is incomplete, and averaged 0.3 too low above 5 eV. The DFT code calculates the quasiparticle levels and solves the equation. Our own scripts extrapolate both in k-points and basis, subtract the binding from the gap, and use the Wannier–Mott formula for an exciton that is too wide.", "caveats": ["No parameter was fitted to measurement, but r²SCAN is G₀W₀'s usual start here because it came nearest to measured gaps in tests, which may have included this crystal."]}, "notes": ["Optical gap by G₀W₀ and the Bethe–Salpeter equation, in the DFT code, from r²SCAN's states on its structure from r²SCAN+rVV10. Spin–orbit coupling, phonons and the ions' screening are left out."], "structure": {"cell": {"a": 7.62, "b": 12.661, "c": 8.093, "beta": 106.88}, "sites": [["Nb", "2e", 0.0958, 0.25, 0.018], ["Nb", "4f", 0.4769, 0.1096, 0.4405], ["Se", "2e", 0.0719, 0.25, 0.7322], ["Se", "4f", 0.2112, 0.5298, 0.3728], ["Se", "4f", 0.3131, 0.026, 0.6548], ["Cl", "2e", 0.2103, 0.25, 0.3713], ["Cl", "2e", 0.5547, 0.25, 0.6833], ["Cl", "2e", 0.6754, 0.25, 0.3525], ["Cl", "4f", 0.1078, 0.6171, 0.9613], ["Cl", "4f", 0.3526, 0.1169, 0.0984]], "relaxed_in": "r²SCAN+rVV10", "starting_structure": "a measured one from the Crystallography Open Database"}, "values": {"optical_gap_by_G₀W₀_and_the_Bethe–Salpeter_equation_in_eV": 1.8, "energy_of_the_lowest_direct_exciton_by_G₀W₀_and_the_Bethe–Salpeter_equation_in_eV": 1.85, "excess_of_the_least_direct_gap_over_the_band_gap_by_G₀W₀_before_the_exciton_in_eV": 0.04, "binding_energy_of_the_exciton_that_the_optical_gap_counts_in_eV": 0.44, "band_gap_by_G₀W₀_before_the_exciton_in_eV": 2.24, "is_found_to_have_a_dark_or_weak_lowest_exciton_with_no_bright_line_within_0.4_eV_(counted_as_no_if_its_brightness_isn't_calculated)": true}, "notes_on_the_results": {"notes": ["Band gap by G₀W₀: 2.24 eV, indirect, from the zone-boundary point k = (0.5, 0, −0.5) to the zone-boundary point k = (0, 0, 0.5). The least direct gap is 2.29 eV, at the zone-boundary point k = (0.5, 0, −0.5). Other k-points, in another valley or along a flat band, lie so near an edge in energy that whether the gap is direct is too close to tell. Taken at face value, the valence band is about as high at the zone-boundary point k = (0.5, 0, 0) as at the zone-boundary point k = (0.5, 0, −0.5), and the conduction band is 0.02 eV higher at a point near k = (0.17, 0.17, 0.2) than at the zone-boundary point k = (0, 0, 0.5). In r²SCAN+rVV10 the valence-band top is at the zone-boundary point k = (0.5, 0, 0), where G₀W₀'s band is too near its own top to tell which is higher. Here k is in the reciprocal axes of the conventional cell.", "On r²SCAN's bands, all moved by one shift, the equation binds the lowest singlet exciton by 0.45 eV below the least direct gap, with an electronic permittivity of 4.76 in the random-phase approximation, after numerical corrections to the 0.46 and 0.45 eV that meshes of 8 and 24 k-points give. G₀W₀'s own levels, by a run on a coarse mesh, hardly change that.", "The lowest singlet is dark, with an oscillator strength of only about 0.0005 per nm³. It sets the optical gap all the same, since it can still absorb a little, by itself or with a phonon. No bright line lies below the direct gap.", "Optical gap: 1.80 eV, with a numerical error of about 0.06 eV. The binding energy is taken off the band gap, which lies a little under the least direct one."], "on_the_method": {"uncertainty_of_the_calculation": {"optical gap": "0.06 eV"}}}, "run_times": {"this_calculation": ["G₀W₀@r²SCAN quasiparticle energies with their ground state, 2 runs (30 atoms): 33 s (4 k-points, 1,865 bands, 100 eV screening cutoff) and 66 s (1 k-point, 3,764 bands, 165 eV screening cutoff) on 16 vCPUs (AMD EPYC).", "G₀W₀@r²SCAN quasiparticle energies with their ground state, 2 runs (30 atoms): 55 s (8 k-points, 1,865 bands, 100 eV screening cutoff) and 2.3 min (1 k-point, 7,281 bands, 260 eV screening cutoff) on 60 vCPUs (AMD EPYC).", "G₀W₀@r²SCAN quasiparticle energies with their ground state, 2 runs (30 atoms, 1 k-point): 38 s (1,865 bands, 100 eV screening cutoff) and 59 s (1,993 bands, 105 eV screening cutoff) on 4 vCPUs (AMD EPYC).", "r²SCAN+rVV10 single point with band energies (30 atoms, 12 k-points, bands at 2 k-points): 7 s on 16 vCPUs (AMD EPYC).", "r²SCAN single point (30 atoms, 12 k-points): 20 s on 4 vCPUs (AMD EPYC).", "r²SCAN single point (30 atoms, 63 k-points): 11 s on 16 vCPUs (AMD EPYC).", "r²SCAN single point with band energies, 6 runs (30 atoms): from 10 s (12 k-points, bands at 17 k-points) to 70 s (63 k-points, bands at 1 k-point) on 16 vCPUs, summing to 3.9 min.", "r²SCAN DFPT permittivity and Born charges with their ground state (30 atoms, 90 k-points, 144-point k-mesh for the field's response in a reduced basis): 31 min on 32 vCPUs (Intel Xeon).", "BSE@r²SCAN singlet and triplet excitons with their ground state and RPA screening, 3 runs (30 atoms, 36 valence and 12 conduction bands, 600 empty bands in the screening, 50 eV screening cutoff): from 2.1 min (8 k-points) to 25 min (24 k-points) on 16 vCPUs, summing to 33 min.", "BSE@r²SCAN singlet and triplet excitons with their ground state and RPA screening (30 atoms, 8 k-points, 70 valence and 47 conduction bands, 1,958 empty bands in the screening, 110 eV screening cutoff): 10 min on 32 vCPUs (AMD EPYC).", "BSE@G₀W₀@r²SCAN singlet exciton with its quasiparticle energies and ground state (30 atoms, 8 k-points, 36 valence and 12 conduction bands, 1,697 empty bands in the screening, 100 eV screening cutoff): 78 min on 16 vCPUs (Intel Xeon).", "Together these used 56 vCPU-hours."]}}